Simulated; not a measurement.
{"formula": "Fe3Co2Ir4", "space_group": "C2/m", "property": "band gap", "method": {"name": "HSE06, without phonons or spin–orbit coupling", "program": "dft", "known_error": "In our tests HSE06 closed several narrow gaps, of up to 0.3 eV, and an optical one of 0.75 eV. A zero can also be false where the real crystal has a lower symmetry."}, "notes": ["The remaining notes are on the crystal's structure and ground state.", "r²SCAN puts the magnetic metals Cr, Fe and Co too low in energy beside many of their compounds, so one that has been made can seem unstable, most of all where that element is among its competing phases.", "r²SCAN can give a metal moments that are too large, or that the real one lacks, and can choose the wrong order."], "structure": {"cell": {"a": 8.177, "b": 3.734, "c": 7.949, "beta": 106.74}, "sites": [["Fe", "2a", 0, 0, 0], ["Fe", "4i", 0.3326, 0, 0.4305], ["Co", "4i", 0.329, 0, 0.7737], ["Ir", "4i", 0.0109, 0, 0.339], ["Ir", "4i", 0.3356, 0, 0.1109]], "relaxed_in": "r²SCAN", "starting_structure": "a calculated one from the Alexandria database"}, "values": {"band_gap_eV": 0.0}, "ground_state": {"method": "r²SCAN", "program": "dft", "energy_above_hull_meV_per_atom": 104, "band_gap_eV": 0.0, "band_gap_with_spin_orbit_eV": 0.0, "magnetic_order": "antiferromagnetic"}, "run_times": {"this_property": ["HSE06 single point with band energies (18 atoms, 72 k-points, bands at 9 k-points, spin-polarised): 1.9 min on 16 vCPUs (AMD EPYC).", "HSE06 single point (18 atoms, 72 k-points, spin-polarised): 82 s on 16 vCPUs (AMD EPYC).", "Together these used 53 vCPU-minutes."]}}